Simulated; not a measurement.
{"material": "AlN with Mg on 12.5% of the cation sites and Zr on 12.5% of the cation sites, stress-free", "wanted": "its permittivity, stiffness and piezoelectric constants", "series": ["AlN with 6 Mg on cation sites and 6 X on cation sites, in a cell of 48 formula units, stress-free: the element X changes", "AlN with n Mg on cation sites and n Zr on cation sites, in a cell of 48 formula units, stress-free: the number n changes", "AlN with 6 X on cation sites and 6 Zr on cation sites, in a cell of 48 formula units, stress-free: the element X changes", "AlN with 6 Mg on cation sites and 6 Zr on cation sites, in a cell of 48 formula units, stress-free: the dopants' arrangement changes"], "method": "Plane-wave PAW DFT in our DFT code, at 0 K, in a neutral periodic cell of 48 formula units, Al36Mg6Zr6N48, with a smooth cutoff centred at 570 eV (510 in HSE06). Structures were searched with the learned potential PET-MAD, and relaxed on the forces of r²SCAN+rVV10. The cations are in one fixed quasi-random arrangement. The cell's a and c are relaxed, and it keeps its hexagonal shape. Values in r²SCAN, PBEsol, LDA and HSE06 are each relaxed again in that functional, on its own lattice. Gaps are between the last filled and the first empty level on four k-points that include Γ, after a search for lower electronic states. Optical permittivities and Born charges are by perturbation theory, on k-points that our DFT code refines. The ions' harmonic response, the stiffness and the Berry phases are by finite differences on the k-point (¼, ¼, ¼), and in HSE06 on those four points.", "definitions": "Permittivities are relative and at fixed strain, stiffnesses are at fixed field, and piezoelectric constants are the proper ones. All are those of one domain, with no part from moving walls, hopping defects or a change of phase. Axis 3 is c, from a cation to the anion that it bonds along c, and the tensors are averaged about it. d33f = e33/C33 and e31f = e31 − e33·C13/C33 are a clamped film's, kt² = e33²/(e33² + ε₀·ε33·C33), and the sound speed is the longitudinal one at open circuit. The effective polar frequency is that at which one vibration with all the Born charges' strength would give the ions' part of the permittivity. The shifts are means along axis 3, for a field or a strain along it, and linearity is tested only there. Coordinations are Hoppe's effective ones.", "known_errors": ["Mean errors of r²SCAN+rVV10 against measurements at room temperature, with marks that were set beforehand: undoped wurtzites' stiffness, 5% on 15 values (mark 10%); undoped wurtzites' piezoelectric constants, 17% on 6 values (mark 20%); undoped wurtzites' static permittivity, 8% on 5 values (mark 15%); AlScN's stiffness, 5% on 14 values (mark 10%) and 8% on 6 changes with doping (mark 50%); AlScN's piezoelectric constants e, 10% on 11 values (mark 20%) and 22% on 2 changes with doping (mark 50%); AlScN's piezoelectric constants d, 13% on 7 values (mark 30%); d33 in wurtzite alloys other than AlScN, 57% on 4 values (mark 30%), which misses; their gain in d33, 37% on 6 changes with doping (mark 50%); AlN alloys' coupling, 36% on 7 values (mark 30%) and 65% on 2 changes with doping (mark 50%), which misses; AlN alloys' sound speed, 6% on 5 values (mark 7%) and 20% on 3 changes with doping (mark 50%); AlN alloys' static permittivity, 19% on 8 values (mark 20%); wurtzites' optical permittivity, 12% on 11 values (mark 10%) and 37% on 5 changes with doping (mark 50%), which misses.", "For AlN and its alloys alone, the sizes were off by these amounts: static permittivity −35 to +15% (9 values); constants e −13 to +24% (14 values); constants d −22 to +28% (9 values); coupling −4 to +94% (7 values); stiffness −16 to +14% (19 values); optical permittivity −6 to −3% (3 values).", "Most alloys' measured values are films' or resonators', and laboratories differ by up to about half, so that error may not all be the method's. Strained films, GaN's piezoelectric constants and hosts other than AlN, GaN and ZnO weren't checked against measurements.", "Against denser k-meshes, in three alloys, the semilocal permittivities, stiffnesses and e33 moved by 0.2% at most, and the shears' e by under 2%.", "In 8 polar cells VASP, along our DFT code's patterns of shifts, differed on average by 12.6% in the ions' part of ε33, 1.2% in e33 and 0.3% in C33.", "In 12 nitride alloys, the standard deviation between two or three quasi-random arrangements was 0 to 8% in e33, 1 to 12% in d33f and 0 to 5% in ε33."], "phases": {"wurtzite": {"static_permittivity_33": {"r²SCAN+rVV10": 12.75, "r²SCAN": 12.74, "PBEsol": 13.79, "LDA": 13.59, "HSE06": 12.81}, "static_permittivity_11": {"r²SCAN+rVV10": 9.0, "r²SCAN": 9.03, "PBEsol": 9.58, "LDA": 9.38, "HSE06": 8.9}, "optical_permittivity_33": {"r²SCAN+rVV10": 5.0, "r²SCAN": 4.98, "PBEsol": 5.5, "LDA": 5.41, "HSE06": 4.81}, "optical_permittivity_11": {"r²SCAN+rVV10": 4.75, "r²SCAN": 4.73, "PBEsol": 5.18, "LDA": 5.11, "HSE06": 4.58}, "e33_C_per_m2": {"r²SCAN+rVV10": 2.44, "r²SCAN": 2.37, "PBEsol": 2.58, "LDA": 2.7, "HSE06": 2.47}, "e31_C_per_m2": {"r²SCAN+rVV10": -0.76, "r²SCAN": -0.73, "PBEsol": -0.78, "LDA": -0.83, "HSE06": -0.74}, "e15_C_per_m2": {"r²SCAN+rVV10": -0.28, "r²SCAN": -0.27, "PBEsol": -0.3, "LDA": -0.32, "HSE06": -0.27}, "d33_pm_per_V": {"r²SCAN+rVV10": 15.1, "r²SCAN": 14.4, "PBEsol": 18.7, "LDA": 19.0, "HSE06": 15.6}, "d31_pm_per_V": {"r²SCAN+rVV10": -5.4, "r²SCAN": -5.2, "PBEsol": -6.7, "LDA": -6.8, "HSE06": -5.5}, "d15_pm_per_V": {"r²SCAN+rVV10": -2.7, "r²SCAN": -2.5, "PBEsol": -3.1, "LDA": -3.1, "HSE06": -2.6}, "d33f_pm_per_V": {"r²SCAN+rVV10": 9.83, "r²SCAN": 9.49, "PBEsol": 11.58, "LDA": 11.61, "HSE06": 10.15}, "e31f_C_per_m2": {"r²SCAN+rVV10": -1.94, "r²SCAN": -1.85, "PBEsol": -2.16, "LDA": -2.29, "HSE06": -1.97}, "thickness_coupling_kt2_percent": {"r²SCAN+rVV10": 17.5, "r²SCAN": 16.6, "PBEsol": 19.7, "LDA": 20.7, "HSE06": 18.1}, "C33_GPa": {"r²SCAN+rVV10": 248, "r²SCAN": 249, "PBEsol": 223, "LDA": 232, "HSE06": 244}, "C11_GPa": {"r²SCAN+rVV10": 330, "r²SCAN": 329, "PBEsol": 308, "LDA": 323, "HSE06": 331}, "C12_GPa": {"r²SCAN+rVV10": 144, "r²SCAN": 141, "PBEsol": 140, "LDA": 149, "HSE06": 144}, "C13_GPa": {"r²SCAN+rVV10": 121, "r²SCAN": 118, "PBEsol": 119, "LDA": 126, "HSE06": 121}, "C44_GPa": {"r²SCAN+rVV10": 105, "r²SCAN": 105, "PBEsol": 97, "LDA": 101, "HSE06": 107}, "sound_speed_along_c_km_per_s": {"r²SCAN+rVV10": 9.13, "r²SCAN": 9.12, "PBEsol": 8.79, "LDA": 8.91, "HSE06": 9.08}, "gap_eV": {"r²SCAN+rVV10": 2.22, "r²SCAN": 2.23, "PBEsol": 1.87, "LDA": 1.83, "HSE06": 3.1}, "lattice_constants_A": {"r²SCAN+rVV10": [3.215, 5.002], "r²SCAN": [3.218, 5.014], "PBEsol": [3.223, 4.999], "LDA": [3.199, 4.952], "HSE06": [3.216, 4.995]}, "what_explains_them_in_r²SCAN+rVV10": {"c_over_a": 1.556, "mean_u": 0.3905, "least_and_most_buckling_of_a_column_A": [0.3, 0.65], "volume_per_cation_site_A3": 22.38, "density_g_per_cm3": 3.612, "by_element": {"Al": {"coordination": 3.9, "bond_A": 1.899, "bader_charge_e": 2.49, "born_charge_11_33_e": [2.59, 2.75], "shift_against_N_pm_per_MV_per_cm": 0.26, "shift_against_N_pm_per_percent_of_strain": 1.0}, "Zr": {"coordination": 4.0, "bond_A": 2.06, "bader_charge_e": 2.29, "born_charge_11_33_e": [3.8, 4.19], "shift_against_N_pm_per_MV_per_cm": 0.6, "shift_against_N_pm_per_percent_of_strain": 2.98}, "Mg": {"coordination": 3.9, "bond_A": 2.058, "bader_charge_e": 1.7, "born_charge_11_33_e": [1.82, 2.05], "shift_against_N_pm_per_MV_per_cm": 0.37, "shift_against_N_pm_per_percent_of_strain": 1.62}, "N": {"coordination": 3.8, "bond_A": 1.927, "bader_charge_e": -2.37, "born_charge_11_33_e": [-2.65, -2.84]}}, "largest_shear_stress_that_the_held_shape_leaves_GPa": 0.8, "effective_polar_frequency_11_33_per_cm": [618, 490], "ions'_part_of_the_permittivity_33": {"linear": 7.75, "between fields of ±1 MV/cm": 7.73}, "with_the_ions_clamped": {"e33_C_per_m2": -0.44, "C33_GPa": 403}, "ions'_part_of_e33_C_per_m2": {"linear": 2.88, "between strains of ±0.5%": 2.89}}}}, "changes": {"from": "AlN, stress-free", "the wurtzite phase's static permittivity along c": {"r²SCAN+rVV10": 3.6, "r²SCAN": 3.57, "PBEsol": 4.0, "LDA": 4.06, "HSE06": 3.66, "methods_agree_on_the_sign": "yes"}, "the wurtzite phase's e33, in C/m²": {"r²SCAN+rVV10": 0.93, "r²SCAN": 0.91, "PBEsol": 0.99, "LDA": 1.06, "HSE06": 0.94, "methods_agree_on_the_sign": "yes"}, "the wurtzite phase's d33 with its plane clamped, in pm/V": {"r²SCAN+rVV10": 5.91, "r²SCAN": 5.68, "PBEsol": 7.1, "LDA": 7.18, "HSE06": 6.13, "methods_agree_on_the_sign": "yes"}, "the wurtzite phase's thickness coupling kt², in %": {"r²SCAN+rVV10": 10.7, "r²SCAN": 10.2, "PBEsol": 12.1, "LDA": 12.8, "HSE06": 11.0, "methods_agree_on_the_sign": "yes"}, "the wurtzite phase's C33, in GPa": {"r²SCAN+rVV10": -136, "r²SCAN": -135, "PBEsol": -131, "LDA": -139, "HSE06": -137, "methods_agree_on_the_sign": "yes"}}, "r²SCAN+rVV10_structure_of_the_wurtzite_phase": {"cell_A": [[9.644, 0.0, 0.0], [0.0, 11.136, 0.0], [0.0, 0.0, 10.004]], "fractional_positions": {"Al": "0.9965 0.0051 0.9988; 0.1609 0.2494 0.0009; 0.0019 0.1613 0.2523; 0.1626 0.4089 0.2492; 0.9967 0.9995 0.5027; 0.1590 0.2476 0.5040; 0.9988 0.1679 0.7500; 0.1595 0.4119 0.7530; 0.9995 0.4982 0.9958; 0.0021 0.6728 0.2577; 0.1623 0.9263 0.2584; 0.9951 0.4995 0.5082; 0.1590 0.7578 0.5141; 0.9901 0.6635 0.7455; 0.1655 0.9258 0.7447; 0.3303 0.1688 0.2583; 0.5020 0.4043 0.2551; 0.5062 0.2442 0.5105; 0.3312 0.4932 0.0023; 0.5046 0.7554 0.9907; 0.5024 0.9297 0.2576; 0.5059 0.7581 0.5109; 0.4995 0.9164 0.7506; 0.8367 0.2435 0.9950; 0.6676 0.1573 0.2574; 0.6707 0.9961 0.5031; 0.8342 0.2445 0.5066; 0.6731 0.1613 0.7451; 0.8342 0.4140 0.7537; 0.6655 0.5026 0.9909; 0.8341 0.7534 0.9949; 0.8370 0.9244 0.2533; 0.6742 0.4997 0.5135; 0.8362 0.7542 0.5065; 0.6724 0.6701 0.7519; 0.8372 0.9179 0.7515", "Zr": "0.1560 0.7569 0.9749; 0.5029 0.2478 0.9873; 0.3290 0.6719 0.2340; 0.3299 0.4936 0.4957; 0.8369 0.4110 0.2429; 0.6698 0.6740 0.2456", "Mg": "0.3350 0.0019 0.0000; 0.3339 0.0000 0.4943; 0.3290 0.1622 0.7402; 0.5037 0.4165 0.7453; 0.3378 0.6675 0.7487; 0.6715 0.9923 0.9965", "N": "0.0001 0.0029 0.1914; 0.1600 0.2490 0.1935; 0.9965 0.1642 0.4413; 0.1449 0.4120 0.4367; 0.9971 0.0049 0.6911; 0.1495 0.2560 0.6893; 0.9994 0.1689 0.9420; 0.1632 0.4175 0.9466; 0.0126 0.5104 0.1886; 0.1519 0.7624 0.1906; 0.9989 0.6642 0.4480; 0.1487 0.9111 0.4434; 0.9969 0.4987 0.6968; 0.1508 0.7541 0.7079; 0.9806 0.6551 0.9360; 0.1546 0.9302 0.9353; 0.3311 0.0035 0.2157; 0.5046 0.2438 0.2022; 0.3319 0.1889 0.4456; 0.5203 0.4125 0.4450; 0.3337 0.9847 0.6956; 0.5149 0.2423 0.6958; 0.3205 0.1769 0.9484; 0.4991 0.4296 0.9514; 0.3337 0.4834 0.2045; 0.5010 0.7682 0.1857; 0.3314 0.6802 0.4482; 0.5169 0.9105 0.4416; 0.3175 0.4927 0.6920; 0.5154 0.7507 0.6948; 0.3407 0.6601 0.9747; 0.4999 0.9077 0.9358; 0.6705 0.9988 0.2039; 0.8336 0.2352 0.1894; 0.6714 0.1638 0.4466; 0.8336 0.4147 0.4495; 0.6728 0.9968 0.6930; 0.8354 0.2512 0.6942; 0.6836 0.1657 0.9329; 0.8329 0.4136 0.9537; 0.6551 0.4952 0.1864; 0.8482 0.7581 0.1897; 0.6707 0.6642 0.4506; 0.8356 0.9145 0.4436; 0.6831 0.5079 0.6992; 0.8340 0.7523 0.6934; 0.6700 0.6680 0.9514; 0.8504 0.9091 0.9389"}}, "run_times": ["one phase's search with PET-MAD, and its r²SCAN+rVV10 relaxations in our DFT code (96 atoms): 171 s on 4 vCPUs (AMD EPYC).", "one phase's search with PET-MAD, and its r²SCAN+rVV10 relaxations in our DFT code (96 atoms): 143 s on 8 vCPUs (AMD EPYC).", "r²SCAN+rVV10 relaxations and responses to fields and strains, for 1 phase, in our DFT code (96 atoms): 891 s on 8 vCPUs (AMD EPYC).", "the phases relaxed again in r²SCAN, in our DFT code, with steps from PET-MAD (96 atoms): 42 s on 4 vCPUs (AMD EPYC).", "r²SCAN relaxations and responses to fields and strains, for 1 phase, in our DFT code (96 atoms): 517 s on 8 vCPUs (AMD EPYC).", "the phases relaxed again in PBEsol, in our DFT code, with steps from PET-MAD (96 atoms): 40 s on 4 vCPUs (AMD EPYC).", "PBEsol relaxations and responses to fields and strains, for 1 phase, in our DFT code (96 atoms): 372 s on 8 vCPUs (AMD EPYC).", "the phases relaxed again in LDA, in our DFT code, with steps from PET-MAD (96 atoms): 41 s on 4 vCPUs (AMD EPYC).", "LDA relaxations and responses to fields and strains, for 1 phase, in our DFT code (96 atoms): 302 s on 8 vCPUs (AMD EPYC).", "HSE06 relaxations and responses to fields and strains, for 1 phase, in our DFT code (96 atoms): 148 s on one H200."]}